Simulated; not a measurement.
{"material": "amorphous Ge₂₈Ga₂₅Se₃₃Te₁₄", "family": "selector and phase-change alloys", "design": {"base": "Se", "second": "Ge", "second_percent": 28, "third": "Te", "third_percent": 14, "fourth": "Ga", "fourth_percent": 25}, "nominal_atomic_percent": {"Ga": 25.0, "Ge": 28.0, "Se": 33.0, "Te": 14.0}, "method": "One cell of this glass, which learned potentials quenched from the melt and DFT then relaxed. One cell's values scatter about the glass's. The melts were cooled under a load, which was chosen to bring six trial glasses near their measured densities. So fast a quench leaves more disorder than a real glass has, and the composition may really crystallise or unmix. VASP then calculated the cells in r²SCAN+rVV10 at one k-point, without spin. A cell counts as relaxed if no force is over 0.15 eV/Å. A learned potential proposes how the ions follow a strain or a field, and directions in which it slides are pinned. That can leave one cell's modulus a fifth too high. The moduli are Voigt's averages, an upper bound. Neighbours are counted within 0.4 Å of the sum of their covalent radii but not across four-membered rings, and their means are over the atoms. The mean bond length averages each kind of bond's median. The formation energy is from the elements' crystals and molecules, whose runs had their own cutoff and k-meshes, with no correction. The electrons' responses are plain r²SCAN's. The spectrum is of independent electrons on a finer mesh, with the empty bands raised by HSE06's shift. Tauc's line is fitted where α is 100,000 to 400,000 per cm. The index is at 1550 nm, from that spectrum alone. The index leaves out the defects' absorption, below the Tauc gap or under 0.25 eV in r²SCAN. A nearly gapless cell's index can be a fifth from the others'.", "check_against_measurements": {"summary": "Against measurements on chalcogenide films and glasses, this method's mean error, and its root-mean-square error in a change, were: density 3% low and 4% (32 cases, and 1 with no value); Young's modulus 14% low and 20% (32 cases); index 7% high and 11% (18 cases); dielectric constant κ 4% high and 24% (8 cases, and 2 with no value); Tauc gap 22% low and 29% (27 cases). Over amorphous materials of all sorts, they were 1% high and 2% for 50 bond lengths, and 1% high and 13% for 53 coordination numbers. Between like materials the Tauc gap did no better than predicting no change. There were too few cases to judge dielectric constant κ. No formation energy or thermal conductivity was compared.", "properties": {"density": {"bar": "met", "least_change_taken_as_resolved": "10%"}, "Young's modulus": {"bar": "missed, with an error in a change of 20%, against a bar of 13% and 44% for predicting no change", "least_change_taken_as_resolved": "22%"}, "refractive index": {"bar": "missed, with an error in a change of 11%, against a bar of 3.5% and 22% for predicting no change", "least_change_taken_as_resolved": "13%"}, "mean bond length": {"bar": "missed, with an error in a change of 2.7% among films, against a bar of 2% and 22% for predicting no change", "least_change_taken_as_resolved": "4%"}, "mean coordination number": {"bar": "missed, with an error in a change of 13% (15% among films), against a bar of 10% and 69% for predicting no change", "least_change_taken_as_resolved": "17%"}}, "failed": {"Tauc gap, between like materials": "an error in a change of 29%, against a bar of 9% and 24% for predicting no change"}}, "doubts": ["Its gap in r²SCAN is under 0.25 eV on the spectrum's finer mesh, and defect levels often inflate such a cell's ε∞, which here is 12.6."], "atoms_in_the_cell": {"Ga": 26, "Ge": 29, "Se": 34, "Te": 14}, "density_g_per_cm3": 5.059, "youngs_modulus_gpa": 38.189, "mean_coordination": 3.32, "mean_bond_length_angstrom": 2.52, "formation_energy_ev_per_atom": -0.246, "static_dielectric_constant": 19.603, "refractive_index": 3.757, "tauc_gap_ev": 0.607, "bulk_modulus_gpa": 30.051, "shear_modulus_gpa": 14.823, "electronic_dielectric_constant": 12.589, "hse06_gap_between_levels_at_gamma_ev": 0.629, "failures": [], "structure_from_the_learned_potential": {"cubic_cell_side_angstrom": 14.061, "positions_angstrom": {"Ga": [[9.387, 3.141, 1.4], [0.265, 5.79, 4.888], [5.14, 0.033, 6.49], [6.711, 0.322, 2.408], [14.032, 2.531, 9.524], [11.059, 6.328, 2.781], [8.454, 1.948, 5.431], [1.638, 1.57, 0.491], [10.914, 10.493, 6.711], [9.884, 5.652, 12.515], [2.158, 4.438, 12.926], [5.184, 8.222, 0.818], [0.552, 13.013, 11.387], [6.391, 6.065, 11.204], [10.552, 13.923, 2.393], [9.788, 2.949, 8.405], [10.295, 1.377, 12.227], [12.58, 9.033, 8.682], [5.039, 6.173, 4.736], [11.761, 4.359, 8.116], [6.113, 9.749, 11.118], [2.184, 11.784, 7.865], [8.581, 7.202, 8.988], [3.067, 13.948, 3.652], [9.011, 8.855, 1.207], [13.694, 13.135, 2.36]], "Ge": [[0.598, 8.202, 9.7], [9.854, 10.494, 10.925], [8.627, 11.852, 9.252], [8.604, 6.168, 6.714], [11.121, 6.229, 6.545], [1.22, 5.867, 8.951], [2.637, 4.556, 10.52], [10.263, 13.731, 9.144], [0.325, 8.231, 5.227], [2.518, 11.707, 4.422], [5.628, 3.387, 7.86], [1.248, 4.535, 6.782], [13.065, 3.866, 1.583], [3.86, 0.978, 11.975], [3.563, 3.432, 6.305], [6.03, 13.446, 12.699], [8.293, 0.298, 13.464], [8.562, 6.612, 0.281], [10.52, 8.403, 9.898], [2.566, 8.791, 6.322], [7.947, 3.812, 6.996], [12.216, 8.437, 6.349], [11.928, 10.051, 2.62], [0.04, 8.292, 12.253], [1.251, 6.985, 1.649], [6.424, 11.191, 13.845], [0.087, 8.96, 2.867], [11.274, 11.908, 12.508], [4.351, 10.127, 5.064]], "Se": [[4.805, 3.856, 4.282], [12.17, 11.51, 8.485], [8.526, 5.117, 10.579], [2.17, 6.784, 13.439], [6.014, 1.085, 8.417], [3.069, 1.045, 5.852], [13.544, 2.793, 7.143], [4.565, 11.78, 7.053], [11.367, 7.465, 11.949], [12.229, 0.016, 0.71], [11.941, 4.98, 4.584], [2.335, 2.307, 9.783], [10.193, 2.029, 3.398], [10.725, 3.469, 13.426], [6.161, 7.893, 9.616], [7.037, 0.044, 4.795], [13.557, 11.002, 12.182], [12.486, 6.232, 0.888], [7.278, 2.166, 0.75], [0.711, 11.867, 6.017], [5.075, 4.211, 10.339], [8.549, 12.935, 1.45], [10.936, 10.178, 0.409], [4.585, 13.649, 1.772], [8.897, 1.571, 10.257], [8.067, 9.675, 12.553], [0.13, 3.14, 13.476], [1.047, 1.047, 2.812], [8.803, 5.289, 2.331], [2.25, 13.172, 9.753], [2.472, 9.473, 8.725], [2.099, 13.652, 13.23], [6.195, 6.236, 13.732], [10.198, 8.534, 3.442]], "Te": [[12.646, 0.703, 10.842], [11.718, 12.317, 4.163], [3.674, 7.707, 2.902], [7.245, 7.513, 4.903], [10.508, 0.804, 6.741], [4.2, 9.848, 13.003], [3.889, 2.859, 0.07], [6.127, 12.234, 10.238], [6.792, 9.943, 2.146], [8.33, 10.425, 7.077], [13.171, 4.871, 10.363], [1.392, 11.102, 2.04], [1.382, 4.596, 2.777], [3.774, 6.566, 7.01]]}}, "structure_relaxed_by_dft": {"cubic_cell_side_angstrom": 14.017, "positions_angstrom": {"Ga": [[9.26, 3.107, 1.356], [0.186, 5.704, 4.88], [5.101, 0.011, 6.493], [6.846, 0.152, 2.406], [13.994, 2.417, 9.543], [10.898, 6.26, 2.755], [8.389, 2.007, 5.401], [1.653, 1.523, 0.454], [11.118, 10.791, 6.369], [9.816, 5.681, 12.519], [2.163, 4.434, 12.904], [5.195, 8.433, 0.675], [0.564, 12.85, 11.389], [6.345, 6.123, 11.14], [10.586, 13.869, 2.666], [9.688, 2.99, 8.46], [10.318, 1.386, 12.248], [12.512, 9.101, 8.581], [5.072, 6.045, 4.662], [11.688, 4.439, 8.123], [6.077, 9.818, 11.236], [2.228, 11.632, 7.846], [8.519, 7.29, 8.964], [3.041, 13.865, 3.629], [8.923, 8.856, 1.258], [13.627, 12.976, 2.489]], "Ge": [[0.525, 8.16, 9.642], [9.675, 10.5, 10.927], [8.573, 11.821, 9.116], [8.525, 6.244, 6.716], [11.066, 6.347, 6.529], [1.207, 5.819, 8.934], [2.65, 4.509, 10.485], [10.245, 13.66, 9.215], [0.322, 8.14, 5.106], [2.567, 11.59, 4.335], [5.575, 3.391, 7.822], [1.117, 4.451, 6.795], [12.995, 3.838, 1.583], [3.884, 0.891, 11.88], [3.457, 3.41, 6.343], [6.287, 13.672, 12.266], [8.566, 13.95, 13.424], [8.456, 6.664, 0.267], [10.464, 8.501, 9.802], [2.56, 8.665, 6.205], [7.888, 3.9, 6.99], [12.202, 8.546, 6.238], [11.842, 10.146, 2.444], [13.939, 8.265, 12.212], [1.441, 7.0, 1.723], [5.832, 11.788, 0.027], [13.976, 8.814, 2.738], [11.113, 11.724, 12.66], [4.422, 10.044, 5.01]], "Se": [[4.726, 3.717, 4.294], [12.256, 11.555, 8.386], [8.484, 5.197, 10.542], [2.133, 6.802, 13.439], [6.041, 1.108, 8.373], [3.013, 0.988, 5.883], [13.403, 2.734, 7.167], [4.605, 11.687, 7.027], [11.422, 7.248, 11.632], [12.164, 13.928, 0.856], [11.786, 4.951, 4.607], [2.372, 2.246, 9.725], [10.074, 2.114, 3.408], [10.699, 3.507, 13.423], [6.105, 7.995, 9.628], [6.995, 0.067, 4.817], [13.484, 10.876, 12.196], [12.375, 6.188, 0.905], [7.347, 1.85, 0.611], [0.782, 11.691, 5.971], [5.085, 4.173, 10.335], [8.67, 12.668, 1.717], [10.988, 9.656, 0.169], [4.65, 13.577, 1.714], [8.867, 1.623, 10.319], [7.994, 9.837, 12.609], [0.152, 3.129, 13.449], [1.078, 1.013, 2.771], [8.609, 5.245, 2.269], [2.284, 12.975, 9.77], [2.496, 9.306, 8.64], [2.125, 13.545, 13.207], [6.107, 6.302, 13.626], [10.212, 8.486, 3.407]], "Te": [[12.715, 0.667, 11.028], [12.071, 12.97, 4.64], [3.777, 7.701, 2.831], [7.224, 7.483, 4.815], [10.314, 0.869, 6.851], [4.006, 10.067, 12.921], [3.921, 2.804, 0.001], [6.077, 12.156, 10.066], [6.756, 9.876, 2.233], [8.519, 10.454, 6.84], [13.185, 4.765, 10.363], [1.395, 10.993, 2.004], [1.386, 4.602, 2.769], [3.851, 6.502, 6.951]]}}, "run_times": ["melt and quench on a learned NEP in LAMMPS, and an anneal on PET-MAD-S 1.6, 6 runs (97 to 103 atoms): 1,043 to 1,399 s each on 4 vCPUs (AMD EPYC, Intel Xeon).", "r²SCAN+rVV10 relaxation in VASP, 6 runs (97 to 103 atoms): 397 to 1,332 s each on 16 vCPUs (AMD EPYC, Intel Xeon).", "r²SCAN response to a field in VASP, 4 runs (97 to 103 atoms): 1,297 to 2,979 s each on 16 vCPUs (AMD EPYC, Intel Xeon).", "r²SCAN+rVV10 force constants in VASP, 4 runs (97 to 103 atoms): 366 to 672 s each on 16 vCPUs (AMD EPYC, Intel Xeon).", "r²SCAN+rVV10 elastic constants in VASP, 6 runs (97 to 103 atoms): 656 to 1,108 s each on 16 vCPUs (AMD EPYC, Intel Xeon).", "HSE06 levels in VASP, 4 runs (97 to 103 atoms): 188 to 264 s each on 16 vCPUs (AMD EPYC).", "r²SCAN optical spectrum in VASP, 4 runs (97 to 103 atoms): 385 to 535 s each on 16 vCPUs (AMD EPYC, Intel Xeon)."]}